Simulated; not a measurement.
{"formula": "Cs4PbCl6", "space_group": "R-3c", "property": "electric field gradients and quadrupole couplings", "method": {"name": "r²SCAN+rVV10", "program": "dft", "known_error": "In our tests on 74 crystals, 83 quadrupole couplings of various elements lay typically 10% from the measured ones, and within 25% four times in five, though small ones can be far off."}, "notes": ["The gradients are for atoms at rest. Vzz is the tensor's principal value of largest size. A coupling is the size of eQVzz/h, for the isotope's tabulated quadrupole moment Q (Stone, IAEA, INDC(NDS)-0833, 2021). A site's number counts its element's sites in the structure's order.", "Spin–orbit coupling is left out, which can move the gradients at and beside Pb. In our tests it moved some heavy elements' by next to nothing, and Bi's in Bi₂Se₃ by over half.", "We haven't compared a gradient at Pb with measurement, so the known error doesn't cover it.", "The remaining notes are on the crystal's structure and ground state.", "Without spin–orbit coupling, the gap in r²SCAN+rVV10 of a halide of Tl or Pb is typically about 10% too narrow.", "With spin–orbit coupling a gap in r²SCAN+rVV10 is usually too narrow, so it needn't be nearer the real one than the gap without."], "structure": {"cell": {"a": 13.037, "c": 16.576}, "sites": [["Cs", "6a", 0, 0, 0.25], ["Cs", "18e", 0.3738, 0, 0.25], ["Pb", "6b", 0, 0, 0], ["Cl", "36f", 0.0278, 0.1928, 0.3986]], "relaxed_in": "r²SCAN+rVV10", "starting_structure": "a calculated one from the Materials Project"}, "values": {"sites": {"Cs1": {"Vzz_1e21_V_per_m2": -9.13, "asymmetry": 0.0, "isotope": "133Cs", "quadrupole_coupling_size_MHz": 0.757, "highest_NQR_line_MHz": 0.162}, "Cs2": {"Vzz_1e21_V_per_m2": -3.37, "asymmetry": 0.17, "isotope": "133Cs", "quadrupole_coupling_size_MHz": 0.279, "highest_NQR_line_MHz": 0.06}, "Pb": {"Vzz_1e21_V_per_m2": -1.05, "asymmetry": 0.0}, "Cl": {"Vzz_1e21_V_per_m2": 4.5, "asymmetry": 0.23, "Vzz_axis": "towards a neighbouring Pb", "isotope": "35Cl", "quadrupole_coupling_size_MHz": 8.88, "highest_NQR_line_MHz": 4.48}}}, "ground_state": {"method": "r²SCAN+rVV10", "program": "dft", "energy_above_hull_meV_per_atom": 0, "magnetic_order": "none"}, "notes_on_the_results": {"notes": ["By Löwdin's projections, Cl's p orbital along the axis of Vzz holds 1.77 electrons, and the two across it 1.85 each on average. These counts move charge from anions to cations, so they compare only between sites with like neighbours, and to about 0.03 electron. In our tests an imbalance of under 0.2 electron followed the gradient poorly."]}, "run_times": {"this_property": ["r²SCAN+rVV10 single point with electric field gradients (22 atoms, 54 k-points): 15 s on 16 vCPUs (AMD EPYC).", "r²SCAN+rVV10 single point (22 atoms, 54 k-points): 18 s on 16 vCPUs (AMD EPYC).", "Together these used 8.8 vCPU-minutes."]}}